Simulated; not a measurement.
{"formula": "TlPuTe2", "space_group": "R-3m", "property": "magnetic ordering temperature, exchange couplings and magnons", "method": {"name": "r²SCAN+rVV10 fit to collinear orders' energies, with a classical Monte Carlo", "program": "The DFT code and UppASD 6.0.2", "known_error": "Our tests had too few crystals with such spins to give its error."}, "notes": ["These values belong to the calculated collinear order, which may well not be the real one, and another order would have others.", "The couplings are from the energies of collinear orders, with the relaxed crystal held. 14 runs were made, in cells of up to 16 atoms. The k-meshes have 36 to 100 points. The order's distortion, which is averaged out of the structure, is left out of these runs too. It lowers the calculated order, so the model can understate that order's stability and its ordering temperature.", "The Curie–Weiss temperature is much rougher than an ordering temperature, and can have the wrong sign where couplings compete.", "With the same couplings, quantum spins S would have mean-field and Curie–Weiss temperatures (S + 1)/S times as large as these classical ones.", "The remaining notes are on the crystal's structure and ground state.", "A partly filled 5f shell has several states in r²SCAN, and a calculation can end in one that is up to 0.1 eV per atom above the lowest, with another gap and another ranking of the magnetic orders.", "r²SCAN+rVV10 can choose the wrong magnetic order, or give one to a crystal that really has none."], "caution": "Some of these results are doubtful; see the notes after them.", "structure": {"cell": {"a": 4.534, "c": 23.976}, "sites": [["Tl", "3a", 0, 0, 0], ["Pu", "3b", 0, 0, 0.5], ["Te", "6c", 0, 0, 0.2395]], "relaxed_in": "r²SCAN+rVV10", "starting_structure": "a calculated one, made by putting other elements into a structure from the Materials Project or the Crystallography Open Database and relaxing it with the learned potential PET-OMat"}, "values": {"curie_temperature_K": null}, "ground_state": {"method": "r²SCAN+rVV10", "program": "dft", "energy_above_hull_meV_per_atom": 0, "magnetic_order": "ferromagnetic", "kind_of_order_is_decided_in_this_method": false}, "notes_on_the_results": {"notes": ["The fit is too poor for any of the figures below to be given as a value. Such a misfit comes from couplings of more than two spins, from orbitals that are filled differently in different orders, or from longer couplings than could be fitted.", "They are fitted to E = −Σ J e·e over pairs of unit vectors, so a positive J favours parallel spins. There are 4 couplings, out to 9.1 Å, which take in those of longer bonds. Of the couplings, 3 are too small to tell from none, and taken as none. The fit misses the energies by 22 meV per spin, where those energies span 88 meV per spin. The spins are Pu 5.0 μB, by the orders' net moments. Spin–orbit coupling is left out, and the functional describes the f moments of Pu badly, so what follows may be far from the truth.", "The chief couplings in meV, each with the first atom's number of such neighbours: Pu–Pu −13.7 (6 at 9.07 Å).", "All of one atom's couplings add up to: Pu −82.0 meV.", "Cooled in UppASD, the model ends in a spiral or canted state, 61 meV per spin below this order. In that state the Pu–Pu pairs at 9.07 Å that are parallel in this order have a mean cosine of −0.50.", "In a classical Monte Carlo (UppASD) the cooled state orders at 52 K, against 159 K in mean field. That state isn't the collinear order that was calculated. In one direction its order has next to no stiffness, since its layers or chains are hardly coupled or since couplings cancel, and a lone layer or chain of such spins never quite orders. So the Monte Carlo's figure is only an estimate: the temperature at which the order spreads across the finite sample that was simulated, or across one of its layers. Whether and where the real crystal orders would depend on its anisotropy and on quantum fluctuations, which are left out. The Curie–Weiss temperature is −317 K for these classical spins.", "The remaining notes are on the crystal's structure and ground state.", "The ground state's moments on plutonium are the spins alone, without the orbital moments that spin–orbit coupling brings. The real moments on plutonium, and their order, may be quite different, or they may vanish.", "The gap depends on the magnetic order: on the k-points of the final runs in r²SCAN+rVV10, an order with opposed spins at +2.4 meV per Pu has a gap about 0.4 eV wider than the given order's.", "A distortion to a lower symmetry strains the crystal by up to 1.1%, which is averaged out in the structure that is given.", "In r²SCAN+rVV10, a gap as narrow as this crystal's is often half the real one, or less."]}, "run_times": {"this_property": ["r²SCAN+rVV10 single point, 6 runs (8 atoms, spin-polarised): from 1.7 min (100 k-points) to 8.6 min (80 k-points) on 4 vCPUs (Intel Xeon), summing to 25 min.", "r²SCAN+rVV10 single point, 8 runs (16 atoms, spin-polarised): from 2.3 min to 10 min (both of those: 48 k-points) on 16 vCPUs (Intel Xeon), summing to 32 min.", "UppASD, classical Heisenberg Monte Carlo temperature scan with the model's ground state (1 spin and 3 couplings per cell, supercells of some thousands of spins): 2.6 min on 16 vCPUs (AMD EPYC).", "Together these used 11 vCPU-hours."]}}